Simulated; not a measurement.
{"formula": "SbSI", "space_group": "Pnma", "property": "relaxed structure and ground state", "method": {"name": "optB86b-vdW", "program": "VASP 6.6.1", "in_general": "The crystal is relaxed with density functional theory in VASP, a plane-wave PAW code, using optB86b-vdW, a nonlocal van der Waals functional, with spin. DFT starts from a learned potential's guess (PET-MAD or PET-OMat) where that lies near the starting structure, and from the starting structure too where the guess goes far. A few collinear magnetic orders are tried wherever a moment survives, and the relaxation keeps the starting symmetry unless such an order lowers it. All this is at 0 K, for perfectly ordered crystals, without zero-point energy, spin–orbit coupling or a Hubbard U. VASP gives the energies, forces and stresses, and our own optimiser moves the atoms and the cell, with the stress corrected for the finite cutoff.", "caveats": ["Spin–orbit coupling, which is left out, may narrow this gap. In our tests on 207 iodides, pooled over methods from PBE and r²SCAN to hybrids and G₀W₀, it took 0.2 eV off the gap in the median, and up to 0.5."]}, "structure": {"cell": {"a": 8.527, "b": 4.081, "c": 10.258}, "sites": [["Sb", "4c", 0.1221, 0.25, 0.1235], ["S", "4c", 0.3424, 0.25, 0.4535], ["I", "4c", 0.0117, 0.25, 0.6726]], "relaxed_in": "optB86b-vdW", "starting_structure": "a measured one from the Crystallography Open Database", "before_relaxation": {"space_group": "Pnma", "cell": {"a": 8.52, "b": 4.1, "c": 10.13}, "sites": [["Sb", "4c", 0.1189, 0.25, 0.1243], ["S", "4c", 0.3404, 0.25, 0.4502], ["I", "4c", 0.008, 0.25, 0.6724]]}}, "values": {"volume_Å3_per_atom": 29.74, "density_g_per_cm3": 5.22, "formation_energy_eV_per_atom": -0.356, "band_gap_eV": 1.52, "least_direct_gap_eV": 1.6, "magnetic_order": "none"}, "measured": ["Measured at an unlisted temperature: a = 8.520 Å, b = 4.100 Å and c = 10.130 Å (Kikuchi et al., Journal of the Physical Society of Japan 23, 337, 1967; COD 1537520). The relaxed volume is 0.9% larger. In the measured cell, the relaxed fractional coordinates put every atom within 0.04 Å of its measured place."], "notes_on_the_results": {"notes": ["Relaxed SbSI: space group Pnma, 12 atoms in the primitive cell, 29.74 Å³ per atom, 5.22 g/cm³", "Neighbours: Sb has 3 S (1 at 2.51 and 2 at 2.70 Å) and 4 I (2 at 3.14 and 2 at 3.76 Å) [1 more S at 3.87 Å]. S has 3 Sb (1 at 2.51 and 2 at 2.70 Å). I has 4 Sb (2 at 3.14 and 2 at 3.76 Å, the nearest two 81° apart). The shortest Sb–Sb distance is 3.86 Å.", "The strongest bonds, judged by their lengths, form chains, and the shortest contact between those is S–I at 3.61 Å.", "Formation energy: −0.356 eV per atom, from rhombohedral Sb (space group R-3m), orthorhombic S₈ (space group Fddd) and solid I₂ (space group Cmce).", "Magnetism: no moments survive from a start with parallel spins.", "Band gap (optB86b-vdW): 1.52 eV, indirect, from a point near k = (0.49, 0.13, 0) to a point near k = (0.33, 0, 0.44). The least direct gap is 1.60 eV, at a point near k = (0.26, 0, 0.38). Spin–orbit coupling, which is left out, may narrow this gap. In our tests on 207 iodides, pooled over methods from PBE and r²SCAN to hybrids and G₀W₀, it took 0.2 eV off the gap in the median, and up to 0.5. Here k is in the reciprocal axes of the conventional cell."]}, "run_times": {"this_calculation": ["VASP, optB86b-vdW single point (12 atoms, 16 k-points, spin-polarised, light settings): 59 s on 16 vCPUs (AMD EPYC).", "The learned potential PET-OMat, finite-difference Hessian to precondition DFT's relaxation, 2 runs (12 atoms): 7 to 8 s each on 4 vCPUs (AMD EPYC).", "VASP, optB86b-vdW relaxation, 2 runs (12 atoms): 4.1 min (60 k-points, 3 steps) and 5.1 min (16 k-points, 7 steps) on 16 vCPUs (AMD EPYC).", "VASP, optB86b-vdW single point with band energies (12 atoms, 36 k-points, bands at 188 k-points): 7.1 min on 16 vCPUs (AMD EPYC).", "Together these used 4.6 vCPU-hours."]}}